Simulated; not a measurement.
{"formula": "Zr3Mo", "space_group": "Imm2", "property": "optical response and colour of a metal", "method": {"name": "r²SCAN", "program": "dft", "known_error": "In our tests on 21 metals, its reflectance near 633 nm missed the measured one by 4 percentage points in the median, but by 19 to 28 in copper, TiN and AuAl₂, and in an earlier test by 38 in VN."}, "notes": ["The spectrum is that of independent particles, without local fields or spin–orbit coupling. The free electrons' damping isn't calculated, but taken as 0.1 eV. The transitions between bands are smeared by 0.1 eV, and their lifetimes, which would smooth peaks and dips, are left out.", "A reflectance is a flat surface's at normal incidence, and the colour is that of its mirror reflection in daylight. They and ε are means over polarisations. The film is free-standing and has that mean ε, and the sunlight is AM1.5G. The sphere is far smaller than the wavelength, and a value for a range is a mean over photon energy. The dip is the lowest clear local minimum from 390 to 750 nm, and its place is only rough.", "The lowest plasmon is taken as the first energy at which ε₁ rises through zero with an ε₂ under 2, or under 5 if that zero is sharp. The strongest peak of energy loss can lie far higher. Over 8 eV ε₁ often grazes zero, so the plasmon can be many eV wide, and another zero could have counted. Its energy hasn't been tested against measurement."], "values": {"unscreened_plasma_energy_of_free_electrons_eV": 4.45, "least_unscreened_plasma_energy_over_polarisations_eV": 3.49, "polarisation_of_plasmon_and_onset": "along a", "lowest_plasmon_eV": 10.19, "interband_onset_eV": null, "reflectance_percent": {"450 nm": 54, "550 nm": 52, "633 nm": 53, "650 nm": 54}, "permittivity_at_633_nm": {"ε1": 0.9, "ε2": 21}, "dip_in_reflectance": {"wavelength_nm": 570, "reflectance_percent": 52}, "interband_ε2": {"0.5 eV": 105, "0.75 eV": 61, "1 eV": 45, "1.25 eV": 34, "1.5 eV": 26, "2 eV": 20, "3 eV": 21, "5 eV": 9.7}, "colour_CIELAB": {"L*": 78, "a*": 1, "b*": -1, "C*": 2}, "sunlight_absorbed_by_an_opaque_piece_percent": 38, "daylight_through_a_10_nm_film_percent": 21, "width_of_hyperbolic_range_eV": 0.0, "absorption_of_a_small_sphere_in_water_um2_per_um3": {"400 to 700 nm": 12, "700 to 1350 nm": 4.9}, "mean_interband_ε2_from_800_to_2500_nm": 50}, "structure": {"cell": {"a": 3.429, "b": 9.891, "c": 4.973}, "sites": [["Zr", "2a", 0, 0, 0], ["Zr", "4d", 0, 0.2172, 0.4912], ["Mo", "2b", 0, 0.5, 0.0235]], "relaxed_in": "r²SCAN", "starting_structure": "a calculated one from the Alexandria database"}, "ground_state": {"method": "r²SCAN", "program": "dft", "energy_above_hull_meV_per_atom": 59, "magnetic_order": "none"}, "notes_on_the_results": {"notes": ["The free electrons' plasma energy is 4.45 eV (5.1 along a, 3.5 along b and 4.6 along c). The plasmon is given for light polarised along a, where the crystal conducts best. That polarisation's ε₁ first rises through zero at 1.85 eV, but with an ε₂ of 19 that is too damped to count as a plasmon. The lowest zero that is sharp, or has little loss, is the plasmon at 10.19 eV.", "For light polarised along a, the ε₂ of the transitions between bands is already over 1 at 0.3 eV, the lowest energy that is looked at, so no onset is given. A clear window, in which it stays under 1 just above the plasmon, is looked for only where the plasmon lies under 5 eV.", "At 633 nm, depending on the polarisation, it reflects 51% along a, 56% along b and 53% along c, a contrast of 5 points.", "The absorption of a small sphere of it in water has no strong, clear peak between 0.5 and 5 eV, but rises to 53 μm² per μm³ by 5 eV. The sphere's plasmon needs ε₁ near −3.5 and a small ε₂.", "From 2.49 eV to 3.06 eV, ε₁ is negative for one polarisation and positive for another, and that is the widest of several such stretches. But to count as hyperbolic it has to be larger in size than ε₂ in both, and no such range is 0.05 eV wide. Within that stretch it comes nearest at 2.80 eV, where ε is 2.4 + 23i along a, 0.03 + 20i along b and −2.0 + 20i along c."]}, "run_times": {"this_property": ["r²SCAN single point with independent-particle optics (4 atoms, 648 k-points, 324-point k-mesh for the optics, 71 bands, k·p interpolation between the k-points): 51 s on 4 vCPUs (AMD EPYC)."]}}